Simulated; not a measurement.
{"step": "Si–Si + a free H atom → Si• + H–Si, or a bridge of H", "site": "a vacancy of O", "place": "5.7 Å into the amorphous SiO₂ from interface 1, strained Si₀.₅Ge₀.₅(001) under SiO₂", "stack": "SiO₂ on strained Si₀.₅Ge₀.₅(001)", "series": ["the reactions of one O vacancy (at O153, a vacancy of O) in a stack of SiO₂ on strained Si₀.₅Ge₀.₅(001), by the reagent", "Si–Si + a free H atom → Si• + H–Si, or a bridge of H, at the vacancy that O153 leaves in a stack of SiO₂ on Si(001) (model 3), and in stacks of the same bonding, by the channel's share of Ge"], "model": "The clean cell has 208 atoms and is 10.9 × 10.9 Å in the plane. It repeats 18 Å of Si₀.₅Ge₀.₅ and 12 Å of amorphous SiO₂, with no vacuum. In the plane the Si₀.₅Ge₀.₅ has r²SCAN's lattice constant of Si (a = 5.444 Å). The alloy is ordered, but its atoms that bond to the film's anions are all Si, and so are those that bear H. Its band edges are those of a 16-atom cell, which in r²SCAN lay within 0.06 eV (about 10% of the gap) of the mean of six random 64-atom ones. The film is one small, fully bonded network of about 2.2 g/cm³, which stands in for the glass. The channel's atoms with one, two and three bonds to O number 2, 5 and 2 at interface 1, and 2, 5 and 0 at interface 2. The cell has the bonds of a model of SiO₂ on Si(001). That is one of 48 networks that were annealed by switching bonds under a model of springs, with six H atoms on chosen sorts of site. The learned potential PET-MAD relaxed the lowest, and r²SCAN chose among eight for a low energy, a clean gap, a small field in the channel and a usual density. The cell was aged until 47 anneals and pushes with PET-MAD proposed nothing that r²SCAN put 0.01 eV lower. r²SCAN then relaxed its atoms and its period. A real interface has many local structures, and this is only one. The disorder of so small a cell leaves a built-in field of about 0.5 V/nm in the film, in HSE06, which shifts its levels with depth.", "method": "Plane-wave PAW DFT in our DFT code, with waves that fade out about a cutoff of 510 eV and end at 561, the one k-point (¼, ¼, ¼) and 0.01 eV of Gaussian smearing. A model of springs sketched routes for this step, with its possible partners and the sides from which they meet. A learned potential followed those, and proposed 3 routes. The meta-GGA r²SCAN took a single point at each one's top, and relaxed the ends of the lowest 2, with all atoms free in a fixed lattice. It ran a climbing-image nudged elastic band of five inner images on 1 of them. The screened hybrid HSE06 then relaxed that route's ends and band again. The values in the double range-separated hybrid HISS and the long-range corrected hybrid LC-ωPBE are single points on HSE06's structures. The values in r²SCAN+rVV10 and the GGA RPBE are single points on r²SCAN's structures. The periodic images of each stage's fitted dipole are removed by this study's own model of layered dielectrics. Every functional's start, top and end were solved with a search for lower electronic states. This is one step at one site of one model, and another mechanism can be lower. The energies have no vibrations, tunnelling or temperature.", "known_errors": "Against 10 measured activation energies of H₂'s reaction with dangling bonds and of the H's loss, with zero-point terms, HSE06 was 0.35 eV off on average (16% of their size). That missed our marks, but beat predicting no change between like cases. The others' mean misses were: HISS 0.36 eV (17%), r²SCAN 0.39 eV (18%). At the Si and Ge of a channel, its barriers counted from H₂ in the gas were on average 0.33 eV too low (21%), and its energies to free an H atom 0.48 eV too high (18%). Some of the measured barriers count from H₂ dissolved in the oxide, which could move that first error by 0.1 eV (6%) either way. Those are all in Si, SiGe, SiC or SiO₂, and no other material's, passivant's or step's energy was checked. In 162 cases drawn at random, a wider search from another seed found a top over 0.1 eV lower in r²SCAN for 11, by up to 1.05 eV (65% of its barrier). In 124 cases, VASP's r²SCAN barrier on the same structures differed by 0.01 eV on average (0.9%). A site alone was relaxed once from the clean stack's structure, with no search for lower forms. ", "notes": ["In r²SCAN the start lies under 0.03 eV below the top, and so is hardly a minimum."], "conventions": "The reaction energy is the end's less the start's. Each is this route's own local minimum, with the reactants or the products side by side, and their lowest form can lie well under it. Atoms keep their numbers in the clean stack, but for added ones and the site's own H, which follow those, and z runs across the layers. Each near atom is given in one periodic image, so a bond may cross the cell's edge. An IAO charge is an atom's charge in our DFT code's intrinsic atomic orbitals.", "bonds_in_HSE06": {"broken": ["Si118–Si137"], "formed": ["Si137–H209"]}, "barrier_eV": {"HSE06": 0.04, "HISS": 0.05, "LC-ωPBE": 0.05, "r²SCAN": 0.0, "r²SCAN+rVV10": 0.01, "RPBE": 0.04}, "reverse_barrier_eV": {"HSE06": 1.75, "HISS": 2.1, "LC-ωPBE": 2.33, "r²SCAN": 1.71, "r²SCAN+rVV10": 1.66, "RPBE": 1.06}, "reaction_energy_eV": {"HSE06": -1.71, "HISS": -2.05, "LC-ωPBE": -2.28, "r²SCAN": -1.7, "r²SCAN+rVV10": -1.65, "RPBE": -1.02}, "eV over the neutral site alone and a free H atom": {"start": {"HSE06": 0.03, "HISS": 0.02, "LC-ωPBE": 0.02, "r²SCAN": -0.09, "r²SCAN+rVV10": -0.16, "RPBE": 0.12}, "top": {"HSE06": 0.07, "HISS": 0.07, "LC-ωPBE": 0.07, "r²SCAN": -0.09, "r²SCAN+rVV10": -0.15, "RPBE": 0.15}, "end": {"HSE06": -1.69, "HISS": -2.03, "LC-ωPBE": -2.26, "r²SCAN": -1.79, "r²SCAN+rVV10": -1.81, "RPBE": -0.91}}, "agreement_of_the_functionals": {"spread_of_the_barrier": "0.05 eV, where HSE06's barrier is 0.04 eV", "all_give_the_reaction_energy_one_sign": true}, "paths": {"HSE06": {"distance_along_it_angstrom": [0.0, 0.61, 1.1, 1.99, 3.04, 3.91, 4.89], "uncorrected_energy_eV": [0.0, 0.01, 0.04, -0.54, -1.33, -1.63, -1.71], "lengths_angstrom": {"Si118–Si137": [2.52, 2.52, 2.53, 2.79, 3.31, 3.55, 3.72], "Si137–H209": [3.17, 2.75, 2.29, 1.55, 1.47, 1.46, 1.47]}}, "r²SCAN": {"distance_along_it_angstrom": [0.0, 0.48, 1.39, 2.04, 3.33, 4.37, 4.46], "uncorrected_energy_eV": [0.0, 0.0, -0.37, -0.91, -1.58, -1.7, -1.7], "lengths_angstrom": {"Si118–Si137": [2.51, 2.52, 2.65, 3.0, 3.48, 3.68, 3.69], "Si137–H209": [2.95, 2.53, 1.66, 1.49, 1.47, 1.46, 1.47]}}}, "hydrogen's_vibrations_in_r²SCAN": {"moving_atoms_with_all_others_held": ["H209"], "harmonic_modes_per_cm": {"start": [111, 177, 258], "top": ["187i", 235, 351], "end": [754, 841, 2234]}, "zero_point_energy_to_add_eV": {"barrier": {"H": 0.002, "D": 0.002}, "reverse_barrier": {"H": -0.201, "D": -0.142}, "reaction_energy": {"H": 0.203, "D": 0.144}}}, "rates": {"about": "Estimates as (kT/h) exp(−barrier/kT), with any zero-point term above, and with no entropy or tunnelling. They are for atoms that already lie as at that end, so the supply of a reactant isn't in them. A barrier under 0.15 eV has none, nor has a path with no top between its ends, or an end that is held or that lies over a dip. The isotope ratio is from the harmonic partition functions of the modes above. An error of 0.1 eV is a factor of 18 at 125 °C, and of 6 at 400 °C.", "reverse at 125 °C": {"log10_per_second": {"HSE06": -6.7, "HISS": -11.1, "LC-ωPBE": -14.0, "r²SCAN": -6.2, "r²SCAN+rVV10": -5.5, "RPBE": 2.0}, "spread_in_decades": 16.0, "rate_over_that_with_D_for_every_moving_H": 4.3}, "reverse at 400 °C": {"log10_per_second": {"HSE06": 1.5, "HISS": -1.1, "LC-ωPBE": -2.8, "r²SCAN": 1.8, "r²SCAN+rVV10": 2.2, "RPBE": 6.7}, "spread_in_decades": 9.5, "rate_over_that_with_D_for_every_moving_H": 2.3}}, "electrons_in_HSE06": {"gap of Si₀.₅Ge₀.₅, eV": 0.74, "start": {"iao_charges": {"H209": 0.01, "Si118": 1.4, "Si137": 1.39}, "hirshfeld_spins": {"H209": 0.85}}, "top": {"iao_charges": {"H209": 0.04, "Si118": 1.39, "Si137": 1.36}, "hirshfeld_spins": {"H209": 0.69}, "localised orbitals over the valence edge of Si₀.₅Ge₀.₅": [{"eV": -3.1, "spin": "up", "filling": 1.0, "largest_shares": {"H209": 0.2, "Si118": 0.12, "Si137": 0.1, "O198": 0.04}}, {"eV": 1.2, "spin": "down", "filling": 0.0, "largest_shares": {"H209": 0.47, "Si118": 0.08}}]}, "end": {"iao_charges": {"H209": -0.19, "Si118": 1.39, "Si137": 1.59}, "hirshfeld_spins": {"Si118": 0.6}, "localised orbitals over the valence edge of Si₀.₅Ge₀.₅": [{"eV": -1.13, "spin": "up", "filling": 1.0, "largest_shares": {"Si118": 0.35, "H209": 0.1, "O159": 0.08}}]}}, "ends_in_HSE06": {"start": [{"atom": "H209", "bonds_angstrom": {}}, {"atom": "Si118", "bonds_angstrom": {"O176": 1.612, "O194": 1.645, "O159": 1.651, "Si137": 2.517}, "bond_angles_degrees": [105.6, 106.0, 107.2, 107.9, 108.0, 121.5]}, {"atom": "Si137", "bonds_angstrom": {"O198": 1.631, "O193": 1.637, "O201": 1.647, "Si118": 2.517}, "bond_angles_degrees": [102.5, 102.5, 109.1, 109.6, 112.5, 120.3]}], "end": [{"atom": "H209", "bonds_angstrom": {"Si137": 1.466}}, {"atom": "Si118", "bonds_angstrom": {"O176": 1.609, "O194": 1.636, "O159": 1.643}, "bond_angles_degrees": [107.7, 107.7, 114.2]}, {"atom": "Si137", "bonds_angstrom": {"H209": 1.466, "O201": 1.61, "O198": 1.618, "O193": 1.626}, "bond_angles_degrees": [104.8, 107.2, 107.3, 110.6, 110.7, 116.1]}]}, "near_atoms_in_HSE06_angstrom": {"start": {"H209": [0.52, -0.9, 0.05], "Si137": [-2.19, 0.73, -0.26], "O193": [-2.37, -0.86, 0.1], "O201": [-1.55, 0.9, -1.76], "Si118": [-0.95, 1.6, 1.75], "O176": [0.49, 2.14, 1.26], "O194": [-0.7, 0.3, 2.73], "O147": [2.87, 1.24, 0.72], "O166": [3.19, -0.41, -1.35], "Si121": [2.04, 2.53, 1.23], "Si125": [-1.31, 0.6, -3.37], "Si132": [-3.16, -1.96, 0.98], "O114": [3.01, -2.54, 0.33], "O198": [-3.66, 1.41, -0.42], "Si124": [3.34, -2.03, -1.16], "O177": [2.25, -2.77, -2.08], "H115": [3.44, -2.16, 1.1], "O159": [-1.57, 2.81, 2.7], "Si116": [-0.42, -0.28, 4.22], "O179": [0.0, 4.31, -1.09], "O180": [-4.07, -1.15, 2.04], "O188": [-3.47, -2.34, -2.26], "O146": [0.82, 0.54, 4.9], "Si117": [-4.65, 2.27, -1.37], "O186": [-1.79, -0.06, 5.07], "O200": [-4.42, 2.05, -2.97], "Si140": [-2.55, 4.03, 3.15], "O143": [-4.03, 3.36, 3.04], "O163": [-2.22, 5.31, 2.2]}, "top, those over 0.1 Å from the start": {"H209": [0.0, 0.0, 0.0]}, "end, those over 0.1 Å from the start": {"H209": [-1.37, 1.36, 0.04], "Si137": [-2.33, 0.58, -0.74], "O193": [-2.39, -0.91, -0.09], "O201": [-1.87, 0.66, -2.28], "Si118": [-0.73, 1.89, 2.35], "O176": [0.67, 2.3, 1.67], "O194": [-0.54, 0.42, 3.04], "O166": [3.14, -0.54, -1.22], "Si121": [2.19, 2.59, 1.28], "Si125": [-1.39, 0.44, -3.81], "Si132": [-3.14, -1.98, 0.87], "O114": [3.2, -2.7, 0.41], "O198": [-3.79, 1.27, -0.71], "Si124": [3.37, -2.15, -1.1], "O177": [2.24, -2.93, -1.94], "H115": [3.61, -2.25, 1.15], "O159": [-1.14, 3.08, 3.41], "Si116": [-0.36, -0.28, 4.48], "O179": [-0.04, 4.2, -1.1], "O180": [-4.0, -1.16, 1.97], "O188": [-3.48, -2.34, -2.38], "O146": [0.8, 0.57, 5.25], "Si117": [-4.8, 2.21, -1.54], "O186": [-1.76, -0.16, 5.27], "O200": [-4.63, 2.05, -3.15], "Si140": [-2.36, 4.16, 3.4], "O143": [-3.72, 3.33, 3.07], "O163": [-2.09, 5.36, 2.34]}}, "other_routes_in_r²SCAN": ["Its start had the H atom bonded to the stack, and not free."], "run_times": ["r²SCAN relaxation in our DFT code (208 atoms): 57 s on 16 vCPUs (AMD EPYC).", "r²SCAN single point with a search for lower states in our DFT code, 5 runs (207 to 208 atoms): 113 to 578 s each on 16 vCPUs (AMD EPYC, Intel Xeon).", "sketches of the reaction's routes from a model of springs: 4 s on 2 vCPUs (AMD EPYC).", "searches for saddles and their ends with a learned potential, and not DFT (208 atoms): 30 s on one shared H100.", "r²SCAN single point in our DFT code, 3 runs (208 atoms): 67 to 144 s each on 16 vCPUs (AMD EPYC, Intel Xeon 6975P-C).", "r²SCAN relaxation of a reaction's end in our DFT code, 5 runs (207 to 208 atoms): 79 to 375 s each on 16 vCPUs (AMD EPYC, Intel Xeon).", "r²SCAN elastic band in our DFT code (208 atoms): 2,895 s on 32 vCPUs (Intel Xeon).", "HSE06 relaxation in our DFT code (208 atoms): 292 s on 16 vCPUs (AMD EPYC).", "HSE06 single point with a search for lower states in our DFT code (208 atoms): 31 s on one H200.", "HSE06 relaxation of a reaction's end in our DFT code, 3 runs (207 to 208 atoms): 464 to 1,197 s each on 16 vCPUs (AMD EPYC, Intel Xeon, Intel Xeon 6975P-C).", "HSE06 elastic band in our DFT code (208 atoms): 5,174 s on 32 vCPUs (AMD EPYC).", "HSE06 single point with a search for lower states in our DFT code, 3 runs (208 atoms): 38 to 46 s each on one H100.", "HSE06 single point with a search for lower states in our DFT code (207 atoms): 589 s on 32 vCPUs (AMD EPYC).", "HISS single point with a search for lower states in our DFT code, 4 runs (208 atoms): 47 to 64 s each on one H100.", "HISS single point with a search for lower states in our DFT code (207 atoms): 606 s on 32 vCPUs (AMD EPYC).", "RPBE single point with a search for lower states in our DFT code, 5 runs (207 to 208 atoms): 84 to 294 s each on 16 vCPUs (AMD EPYC, Intel Xeon).", "r²SCAN+rVV10 single point with a search for lower states in our DFT code, 5 runs (207 to 208 atoms): 103 to 353 s each on 16 vCPUs (AMD EPYC, AMD EPYC 9755, Intel Xeon).", "LC-ωPBE single point with a search for lower states in our DFT code, 4 runs (207 to 208 atoms): 68 to 69 s each on one H100.", "LC-ωPBE single point with a search for lower states in our DFT code (208 atoms): 62 s on one H200.", "r²SCAN displacements of hydrogen in our DFT code, 3 runs (208 atoms): 386 to 1,693 s each on 16 vCPUs (AMD EPYC, Intel Xeon)."]}